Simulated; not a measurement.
{"formula": "Ba5CaMg6", "space_group": "Immm", "property": "relaxed structure and formation energy", "method": {"name": "r²SCAN", "program": "dft", "known_error": "On alloys and other crystals with few anions or none in our tests, it missed measured formation enthalpies by 0.05 eV per atom and volumes by 1.5% on average. Its competing phases and elements may have used any of our builds. Put on one zero, their energies agreed within 0.13 meV per atom in nine of ten, but about one magnetic run in fifty ended in another state."}, "notes": ["A learned potential took the relaxation's first steps, and DFT finished it. No distortion of lower symmetry was looked for, except any that an order of spins or orbitals brings, so the crystal may be unstable against one.", "The hull is built from a list of measured and predicted phases of these elements, in the same method. Most of those were relaxed by a learned potential and then loosely by DFT, which in a few left the potential's cell as it was.", "The states at the Fermi level are averaged over about 0.1 eV.", "A label such as Ba1 counts that element's sites, in the structure's order.", "The formation energy is relative to bcc Ba, fcc Ca and hcp Mg.", "Our list of phases has no other structure of this formula, so none was compared."], "values": {"formation_energy_eV_per_atom": -0.046, "energy_above_hull_meV_per_atom": 36, "cohesive_energy_eV_per_atom": 1.92, "band_gap_eV": 0.0, "states_at_fermi_level_per_eV_per_atom": 0.85, "unenhanced_sommerfeld_coefficient_mJ_per_K2_per_mol_of_atoms": 2.01, "density_g_per_cm3": 3.02, "volume_Å3_per_atom": 39.96, "magnetic_order": "none", "dimensions_of_bonding": 3, "is_polar": false, "nearest_neighbours_Å": {"Ca–Mg": 3.5, "Ba–Mg": 3.64}, "neighbours": {"Ba1": "8 Mg (4 at 3.72 and 4 at 3.92 Å), 4 Ba at 4.27 Å and 2 Ca at 4.28 Å", "Ba2": "8 Mg (4 at 3.64, 2 at 3.71 and 2 at 3.82 Å) and 4 Ba (2 at 4.25 and 2 at 4.28 Å)", "Ba3": "8 Mg (2 at 3.83, 4 at 3.84 and 2 at 3.86 Å) and 6 Ba (2 at 4.25, 2 at 4.27 and 2 at 4.28 Å)", "Ca": "8 Mg (4 at 3.50 and 4 at 3.55 Å) and 2 Ba at 4.28 Å", "Mg1": "2 Ca at 3.55 Å, 1 Mg at 3.64 Å and 6 Ba (2 at 3.71, 2 at 3.86 and 2 at 3.92 Å)", "Mg2": "1 Ca at 3.50 Å and 7 Ba at 3.64 to 3.84 Å"}, "lowest_mixture_of_other_formulas": [{"formula": "BaMg2", "space_group": "P6_3/mmc", "share_of_atoms": 0.5, "formation_energy_eV_per_atom": -0.097, "structure_is_from": "the Materials Project"}, {"formula": "CaMg2", "space_group": "P6_3/mmc", "share_of_atoms": 0.25, "formation_energy_eV_per_atom": -0.131, "structure_is_from": "the Materials Project"}, {"formula": "Ba", "share_of_atoms": 0.25}], "energy_above_that_mixture_meV_per_atom": 36}, "structure": {"cell": {"a": 6.11, "b": 8.553, "c": 18.352}, "sites": [["Ba", "2a", 0, 0, 0], ["Ba", "4i", 0, 0, 0.3236], ["Ba", "4j", 0.5, 0, 0.1622], ["Ca", "2d", 0.5, 0, 0.5], ["Mg", "4h", 0, 0.2125, 0.5], ["Mg", "8l", 0, 0.2713, 0.1582]], "relaxed_in": "r²SCAN", "before_relaxation": {"source": "a calculated one from the Alexandria database", "space_group": "Immm", "cell": {"a": 6.138, "b": 8.443, "c": 18.37}, "sites": [["Ba", "2a", 0, 0, 0], ["Ba", "4i", 0, 0, 0.326], ["Ba", "4j", 0.5, 0, 0.163], ["Ca", "2d", 0.5, 0, 0.5], ["Mg", "4h", 0, 0.2186, 0.5], ["Mg", "8l", 0, 0.2672, 0.1602]]}}, "notes_on_the_results": {"notes": ["The relaxed crystal is itself among the listed phases, one from Alexandria.", "No lower state came from starting with parallel or opposed spins."]}, "run_times": {"relaxation_and_ground_state": ["The learned potential PET-MAD, first guess at the structure, which DFT may not use (12 atoms): 9 s on 4 vCPUs (Intel Xeon).", "r²SCAN single point, 9 runs (12 atoms): from 7 s (64 k-points, light settings) to 46 s (64 k-points, spin-polarised, light settings) on 4 vCPUs (AMD EPYC), summing to 4.0 min.", "r²SCAN relaxation, 2 runs (12 atoms): 16 s (192 k-points, 4 steps) and 18 s (72 k-points, 6 steps) on 16 vCPUs (AMD EPYC).", "r²SCAN single point with band energies (12 atoms, 120 k-points, bands at 108 k-points): 13 s on 16 vCPUs (AMD EPYC).", "Together these used 29 vCPU-minutes."]}}